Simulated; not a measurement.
{"formula": "CsHoSiS4", "space_group": "P2_12_12_1", "property": "orbital make-up of the electronic states", "method": {"name": "r²SCAN+rVV10, with Löwdin's projections of the states", "program": "our DFT code", "known_error": "In our tests on 61 crystals, our DFT code and VASP agreed within 0.05 eV on a centre and 1 point on a share nine times in ten, but another choice of orbitals often changes a share by 10 to 60% of itself, and typically moves a centre by 0.1 eV, or by 0.3 for an early metal's d and 0.7 for a metal's p."}, "notes": ["Our DFT code projects the states on free atoms' orbitals, made orthogonal by Löwdin's method, and our own script averages over energy, so counts and shares are approximate.", "A shell's centre is the mean energy of the middle 80% of its filled states, over all its element's atoms, and its marks are the means around their 10% and 90% points. Its count includes its share of the bonds, so a formally empty shell has one too.", "Energies are from the valence-band top, and states are counted down to −17 eV. A shell may have gaps between its marks, so its centre is a mean and needn't be a level. Weight in a distant band can pull a mark far out, and the centre too.", "The shares of the highest filled and the lowest empty state are means over any states that are degenerate with them. Those within 0.3 eV can differ, since a flatter band nearby can outweigh that state.", "The rest of the states lies in shells that aren't named, such as most elements' outer s, or in no orbital, as between the atoms. Most metals' empty p shells aren't projected on, so their neighbours' counts and shares take in part of that weight.", "The empty d shell of Cs isn't projected on, so the other atoms' shares take in part of that weight.", "The d shell of Ho is wide enough to take in part of the neighbours' states, so its weight in the filled states can be too high.", "These states are calculated without spin–orbit coupling, which would split Cs 5p.", "The remaining notes are on the crystal's structure and ground state.", "Ho is calculated as trivalent, with its 4f electrons held in the core, so their moment and levels are left out. Its PAW file is pslibrary's, regenerated with an added f projector that was set by agreement with VASP.", "The gap in r²SCAN+rVV10 is usually too narrow, but the 4f levels that are left out, above all Pr's and Tb's, can really lie inside a wide gap, and make the real one narrower still."], "values": {"filled_shells": {"Cs 5p": {"electrons_per_atom": 6.0, "centre_eV": -7.36, "lower_mark_eV": -7.5, "upper_mark_eV": -6.9}, "Ho 5d": {"electrons_per_atom": 1.7, "centre_eV": null, "lower_mark_eV": null, "upper_mark_eV": -0.7}, "Si 3p": {"electrons_per_atom": 2.2, "centre_eV": null, "lower_mark_eV": null, "upper_mark_eV": -2.7}, "S 3p": {"electrons_per_atom": 4.8, "centre_eV": -1.81, "lower_mark_eV": -4.4, "upper_mark_eV": -0.4}}, "shares_within_0.3_eV_of_the_valence_band_top_percent": {"S 3p": 94, "Ho 5d": 3, "the rest": 3}, "shares_within_0.3_eV_of_the_conduction_band_bottom_percent": {"Ho 5d": 63, "S 3p": 12, "Si 3p": 3, "the rest": 22}, "shares_of_the_highest_filled_state_percent": {"S 3p": 96, "Ho 5d": 2, "the rest": 2}, "shares_of_the_lowest_empty_state_percent": {"Ho 5d": 62, "S 3p": 13, "Si 3p": 4, "the rest": 21}}, "structure": {"cell": {"a": 6.283, "b": 6.644, "c": 17.547}, "sites": [["Cs", "4a", -0.0002, 0.0101, 0.0311], ["Ho", "4a", 0.2076, 0.5183, 0.7281], ["Si", "4a", 0.2099, 0.0202, 0.3328], ["S", "4a", 0.0564, 0.5154, 0.0952], ["S", "4a", 0.0648, 0.7469, 0.8533], ["S", "4a", 0.1029, 0.246, 0.8443], ["S", "4a", 0.1072, 0.0756, 0.2198]], "relaxed_in": "r²SCAN+rVV10", "starting_structure": "a measured one from the Crystallography Open Database"}, "ground_state": {"method": "r²SCAN+rVV10", "program": "our DFT code", "energy_above_hull_meV_per_atom": 0, "magnetic_order_without_4f_moments": "none"}, "notes_on_the_results": {"notes": ["Part of Ho 5d lies far down, among the s bands, which pull its lower mark down to −11.9 eV, and can pull its centre too, which comes out at −3.24 eV, so neither is given as a value.", "Part of Si 3p lies far down, among the s bands, which pull its lower mark down to −12.0 eV, and can pull its centre too, which comes out at −6.50 eV, so neither is given as a value.", "The highest energy at which Cs 5p holds most of the states is −7.14 eV, and the next band begins 0.80 eV above that.", "The remaining notes are on the crystal's structure and ground state.", "An estimate puts this formula's other structure higher. It rests on a stored DFT result in our DFT code's r²SCAN, shifted by a fit to the scale of our DFT code's r²SCAN+rVV10. Only the shift depends on a structure that a learned potential relaxed."]}, "run_times": {"this_property": ["Our DFT code, r²SCAN+rVV10 single point with density of states (28 atoms, 48 k-points, 324-point k-mesh for the density of states): 2.6 min on 16 vCPUs (AMD EPYC)."]}}